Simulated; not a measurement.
{"formula": "NdScSb", "space_group": "I4/mmm", "property": "relaxed structure and formation energy", "method": {"name": "r²SCAN+rVV10", "program": "our DFT code", "known_error": "On compounds with a large volume per atom in our tests, it missed measured formation enthalpies by 0.06 eV per atom and volumes by 1.7% on average. Its competing phases and elements may have used one too. Put on one zero, their energies agreed within 0.13 meV per atom in nine of ten, but about one magnetic run in fifty ended in another state."}, "notes": ["A learned potential took the relaxation's first steps, and DFT finished it. No distortion of lower symmetry was looked for, except any that an order of spins or orbitals brings, so the crystal may be unstable against one.", "The values with spin–orbit coupling rest on a further run, with no atom moved and the spins started along c. All the others leave it out. The coupling's change in the states at the Fermi level is from a coarse mesh of k-points, which in our tests left it up to 0.06 per eV per atom off.", "The hull is built from a list of measured and predicted phases of these elements, in the same method. Most of those were relaxed by a learned potential and then loosely by DFT, which in a few left the potential's cell as it was.", "The states at the Fermi level are averaged over about 0.1 eV.", "Nd is calculated as trivalent, with its 4f electrons held in the core, so their moment and levels are left out. Its PAW file is pslibrary's, regenerated with an added f projector that was set by agreement with VASP.", "Holding 4f in the core leaves false steps in formation energy from one lanthanide to the next. The energy above the hull mostly cancels these steps. A frozen 4f shell overstates the lanthanides' contraction. In our r²SCAN tests against measured cells, insulators' volumes were typically 2% too large with Pr or Nd and 1 to 2% too small with Dy to Tm, against 0.5% too large with Y, La or Lu.", "Its values with spin–orbit coupling are our DFT code's without it, plus the changes that VASP finds in r²SCAN, since our DFT code can't add it with our PAW files that hold 4f electrons in the core.", "r²SCAN+rVV10 can give a metal moments that are too large, or that the real one lacks, and can choose the wrong order."], "values": {"formation_energy_eV_per_atom": -1.036, "energy_above_hull_meV_per_atom": 0, "band_gap_eV": 0.0, "states_at_fermi_level_per_eV_per_atom": 0.88, "unenhanced_sommerfeld_coefficient_mJ_per_K2_per_mol_of_atoms": 2.08, "density_g_per_cm3": 6.32, "volume_Å3_per_atom": 27.22, "magnetic_order_without_4f_moments": "antiferromagnetic", "kind_of_order_is_decided_in_this_method": true, "net_moment_without_4f_moments_μB_per_formula_unit": 0.0, "formation_energy_with_spin_orbit_eV_per_atom": -1.032, "band_gap_with_spin_orbit_eV": 0.0, "states_at_fermi_level_with_spin_orbit_per_eV_per_atom": 0.88, "dimensions_of_bonding": 3, "is_polar": false, "nearest_neighbours_Å": {"Sc–Sb": 3.05, "Nd–Sb": 3.25}, "neighbours": {"Nd": "5 Sb (4 at 3.25 and 1 at 3.27 Å), 4 Sc at 3.65 Å and 4 Nd at 4.00 Å", "Sc": "4 Sb at 3.05 Å, 4 Sc at 3.15 Å and 4 Nd at 3.65 Å", "Sb": "4 Sc at 3.05 Å and 5 Nd (4 at 3.25 and 1 at 3.27 Å)"}, "lowest_mixture_of_other_formulas": [{"formula": "Nd5Sb3", "space_group": "P6_3/mcm", "share_of_atoms": 0.533, "formation_energy_eV_per_atom": -1.162, "structure_is_from": "the Materials Project"}, {"formula": "Sc2Sb", "space_group": "P4/nmm", "share_of_atoms": 0.4, "formation_energy_eV_per_atom": -0.915, "structure_is_from": "the Materials Project"}, {"formula": "Sc", "share_of_atoms": 0.067}], "energy_above_that_mixture_meV_per_atom": -50}, "structure": {"cell": {"a": 4.453, "c": 16.477}, "sites": [["Nd", "4e", 0, 0, 0.1754], ["Sc", "4c", 0, 0.5, 0], ["Sb", "4e", 0, 0, 0.3735]], "relaxed_in": "r²SCAN+rVV10", "before_relaxation": {"source": "a calculated one from the Materials Project", "space_group": "I4/mmm", "cell": {"a": 4.482, "c": 16.515}, "sites": [["Nd", "4e", 0, 0, 0.1757], ["Sc", "4c", 0, 0.5, 0], ["Sb", "4e", 0, 0, 0.374]]}}, "measured": ["The measured effective moment of the f ion is 3.68 μB, fitted from 150 to 300 K, from a Curie–Weiss fit, on a polycrystal (Ritter et al., Journal of Physics: Condensed Matter, 2014)."], "notes_on_the_results": {"notes": ["The formation energy is relative to double hcp Nd, hcp Sc (ferromagnetic in r²SCAN+rVV10, unlike the real metal; the moments lower it by about 40 meV per atom) and rhombohedral Sb.", "Another structure of this formula, one built by analogy with a form of TbScSb, in space group P4/nmm, lies 4 meV per atom below the crystal, which counts as a tie, and has nearly the same volume.", "The relaxed crystal is itself among the listed phases, one from the Materials Project, and the Materials Project or the COD lists a sample in its space group."]}, "run_times": {"relaxation_and_ground_state": ["Our DFT code, r²SCAN+rVV10 single point, 6 runs (6 atoms): from 7 s (400 k-points, light settings) to 32 s (75 k-points, spin-polarised) on 4 vCPUs (AMD EPYC), summing to 2.0 min.", "Our DFT code, r²SCAN+rVV10 single point, 6 runs (spin-polarised): from 8 s (12 atoms, 196 k-points, light settings) to 60 s (24 atoms, 144 k-points, light settings) on 16 vCPUs (AMD EPYC), summing to 2.6 min.", "Our DFT code, r²SCAN+rVV10 relaxation, 2 runs (spin-polarised): 13 s (12 atoms, 144 k-points, 4 steps) and 20 s (6 atoms, 243 k-points, 7 steps) on 16 vCPUs (AMD EPYC).", "Our DFT code, r²SCAN+rVV10 single point, 4 runs (spin-polarised, light settings): from 21 s (6 atoms, 400 k-points) to 3.8 min (24 atoms, 144 k-points) on 16 vCPUs (AMD EPYC), summing to 5.2 min.", "Our DFT code, r²SCAN+rVV10 single point with band energies (12 atoms, 256 k-points, bands at 100 k-points, spin-polarised): 27 s on 16 vCPUs (AMD EPYC)."]}}